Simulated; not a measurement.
{"formula": "BaAlF5", "space_group": "P2_1", "property": "Seebeck coefficient against doping and temperature", "of": {"carriers": "holes"}, "method": {"name": "Boltzmann equation at a constant relaxation time, on HSE06's bands with spin–orbit coupling, as our own script fitted them to its levels and r²SCAN's", "program": "The DFT code and BoltzTraP2 26.3.1", "known_error": "In our only tests with gaps over 1 eV in r²SCAN, on three oxides and TiCoSb, whose gaps reach 2.2 eV, it fell short of all 14 measured coefficients, typically by a third. Our checks add no k-points between the lines that a note describes, so a value can occasionally be off by several times what they show, above all where many bands cross near an edge, as in a supercell."}, "notes": ["Each mass is that of one parabolic band with as many holes and the same conductivity or Seebeck coefficient.", "The values without an axis are for grains of all orientations side by side. In so low a symmetry the axes are the conductivity's principal ones, which are found anew at each doping and temperature.", "While one sign of carrier conducts, the coefficient depends on how the relaxation time changes with energy, and not on its length. The second set of values has scattering in proportion to the density of states, which in doped crystals missed measurements by more, nearly always falling short, and sometimes had the wrong sign.", "Doping only moves the Fermi level in the static crystal's bands, which is crude at 10²¹ per cm³. Phonon drag and polarons are left out, and whether the crystal can be so doped or so heated isn't calculated.", "The remaining notes are on the crystal's structure and ground state.", "A real form can lie above another if it is made at high pressure or temperature. DFT can also misrank two forms, as r²SCAN puts rutile above anatase, and hcp Co above bcc.", "The gap of a halide in r²SCAN is typically 25 to 35% too narrow, by our tests."], "caution": "Some of these results are doubtful; see the notes after them.", "values": {"net_doping_per_cm3": [1e+18, 1e+19, 1e+20, 1e+21], "seebeck_coefficient_microvolt_per_K": {"300 K": [778, 580, 382, 187], "600 K": [857, 659, 460, 265], "900 K": [912, 714, 516, 319]}, "seebeck_coefficient_with_scattering_by_density_of_states_microvolt_per_K": {"300 K": [738, 539, 342, 152], "600 K": [824, 626, 428, 233], "900 K": [886, 688, 489, 294]}, "seebeck_coefficient_by_axis_microvolt_per_K": {"best conducting": {"300 K": [774, 576, 377, 181], "600 K": [858, 660, 462, 267], "900 K": [920, 722, 524, 328]}, "second": {"300 K": [802, 603, 406, 215], "600 K": [850, 651, 453, 253], "900 K": [null, null, null, null]}, "third": {"300 K": [782, 584, 386, 199], "600 K": [859, 661, 463, 266], "900 K": [894, 696, 497, 299]}}, "conductivity_over_relaxation_time_1e18_per_ohm_m_s": {"300 K": [0.0023, 0.023, 0.23, 2.1], "600 K": [0.0015, 0.015, 0.15, 1.4], "900 K": [0.0012, 0.012, 0.12, 1.2]}, "conductivity_over_relaxation_time_by_axis_1e18_per_ohm_m_s": {"best conducting": {"300 K": [0.0055, 0.055, 0.55, 5.0], "600 K": [0.0035, 0.035, 0.35, 3.3], "900 K": [0.0028, 0.028, 0.28, 2.8]}, "second": {"300 K": [0.00091, 0.0091, 0.091, 0.87], "600 K": [0.00066, 0.0066, 0.066, 0.63], "900 K": [null, null, null, null]}, "third": {"300 K": [0.00059, 0.0059, 0.059, 0.53], "600 K": [0.00041, 0.0041, 0.041, 0.39], "900 K": [0.00031, 0.0031, 0.031, 0.3]}}, "fermi_level_below_the_valence_band_top_eV": {"300 K": [-0.18, -0.12, -0.06, 0.01], "600 K": [-0.42, -0.3, -0.18, -0.05], "900 K": [-0.67, -0.49, -0.31, -0.13]}, "conductivity_mass_in_electron_masses": {"300 K": [12, 12, 12, 13], "600 K": [18, 18, 19, 20], "900 K": [23, 23, 23, 24]}, "seebeck_mass_in_electron_masses": {"300 K": [9.1, 9.1, 9.0, 8.6], "600 K": [8.3, 8.3, 8.3, 8.3], "900 K": [8.5, 8.5, 8.5, 8.5]}, "highest_power_factor_over_relaxation_time_1e10_W_per_m_K2_s": {"300 K": 7.4, "600 K": 10, "900 K": 12}, "doping_at_that_power_factor_per_cm3": {"300 K": 1e+21, "600 K": 1e+21, "900 K": 1e+21}, "seebeck_coefficient_at_that_power_factor_microvolt_per_K": {"300 K": 187, "600 K": 265, "900 K": 319}, "gap_of_these_bands_eV": 9.79}, "structure": {"cell": {"a": 5.257, "b": 9.672, "c": 7.383, "beta": 91.17}, "sites": [["Ba", "2a", 0.0147, 0, 0.387], ["Ba", "2a", 0.4856, 0.3459, 0.1401], ["Al", "2a", 0.017, 0.6308, 0.0758], ["Al", "2a", 0.4745, 0.2356, 0.6311], ["F", "2a", 0.0128, 0.7593, 0.9019], ["F", "2a", 0.0475, 0.5141, 0.2585], ["F", "2a", 0.2, 0.2453, 0.7953], ["F", "2a", 0.2306, 0.5331, 0.9424], ["F", "2a", 0.2496, 0.0497, 0.0307], ["F", "2a", 0.2475, 0.252, 0.448], ["F", "2a", 0.2735, 0.7369, 0.5279], ["F", "2a", 0.2949, 0.7296, 0.1749], ["F", "2a", 0.4407, 0.0555, 0.6376], ["F", "2a", 0.4882, 0.4171, 0.6588]], "relaxed_in": "r²SCAN", "starting_structure": "a measured one from the Crystallography Open Database"}, "ground_state": {"method": "r²SCAN", "program": "dft", "energy_above_hull_meV_per_atom": 9, "magnetic_order": "none"}, "notes_on_the_results": {"notes": ["The holes are so heavy that they may hop rather than move in bands, which the calculation assumes.", "The bands are r²SCAN's, corrected by a fit to HSE06's own levels at 37 k-points. Near the edges the fit misses a point that is left out of it by about 2 meV, on average.", "The bands have a gap of 9.79 eV, against a gap of 8.48 eV in r²SCAN with spin–orbit coupling.", "Within 0.3 eV of their top, the valence bands have maxima at Γ (one valley), at the zone-boundary point k = (0, 0.5, 0) (one valley, 0.02 eV lower), at the zone-boundary point k = (0, 0, 0.5) (one valley, 0.08 eV lower), at the zone-boundary point k = (0, 0.5, 0.5) (one valley, 0.11 eV lower) and further off at other points. Here k is in the reciprocal axes of the conventional cell. Valleys with a barrier of under 15 meV between them count as one. Where two bands cross, the interpolation can make the crossing look like a valley.", "The sums count the calculated bands' states within 1.2 eV of the band edges, with BoltzTraP2's limit on the Fermi function's argument (fd._FD_XMAX) set to 60. For the second set, our script finds the mean squared velocity at each energy in bins of 0.005 meV, on up to eight randomly shifted k-meshes.", "BoltzTraP2 interpolated the bands from 382 k-points that symmetry leaves distinct, and misses further points near the edges by about 1 meV. The crystal's lattice planes lie up to 9.7 Å apart, so each k-point near a band edge was put on a line of 12 across the zone, at right angles to those planes. As a check, the sums were repeated with lines of half as many, and with a Fourier series that is smoother from one line to the next, each time with other random shifts. That changes the given tables of Seebeck coefficients and conductivities by 5% or less, with a coefficient's size taken as at least 86 μV/K and at most 500. Any that it changes by over 5%, or doesn't give, is null, as is an axis's coefficient wherever its conductivity is. So is any mass or power factor that rests on one, or itself changes by over 10%, or whose best doping isn't settled.", "The highest power factor is sought among the dopings of 10¹⁷ to 10²¹ per cm³ that give the coefficient the carriers' own sign, and leave the Fermi level within 0.5 eV of the gap. At 300, 600 and 900 K it is still rising at one of those limits.", "The remaining notes are on the crystal's structure and ground state.", "The crystal lies 9 meV per atom above another structure of this formula, a measured one (COD 1000129) in space group P2_12_12_1."]}, "run_times": {"this_property": ["r²SCAN+SOC single point with band energies, 4 runs (28 atoms, 24 k-points): from 26 s (bands at 7 k-points) to 86 s (bands at 70 k-points) on 16 vCPUs (AMD EPYC), summing to 4.0 min.", "Gaussian-process model of a hybrid's correction to the bands, 3 runs: 1 to 2 s each on 4 vCPUs (Intel Xeon), summing to 5 s.", "HSE06+SOC single point with band energies, 4 runs (28 atoms, 12 k-points, light settings): from 1.7 min (bands at 6 k-points) to 4.4 min (bands at 9 k-points) on 32 vCPUs, summing to 11 min.", "r²SCAN+SOC single point with band energies, 4 runs (28 atoms, 24 k-points, bands at 66 k-points): 2.0 to 3.6 min each on 16 vCPUs (Intel Xeon), summing to 10 min.", "BoltzTraP2, band interpolation and Boltzmann transport, 3 runs (28 atoms, 60 bands): from 91 s to 2.0 min (both of those: 382 irreducible k-points) on 4 vCPUs (AMD EPYC), summing to 5.2 min.", "BoltzTraP2, band interpolation and search for valleys (28 atoms, 60 bands, 124 irreducible k-points): 4 s on 4 vCPUs (AMD EPYC).", "Together these used 9.9 vCPU-hours."]}}